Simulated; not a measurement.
{"material": "YAg on diamond(110)", "family": "contacts to diamond", "design": {"semiconductor": "diamond", "face": "(110)", "contact": "YAg", "termination": null}, "name": "YAg on diamond(110)", "semiconductor": "diamond", "semiconductor_face": "(110)", "contact": "YAg", "contact_structure": "relaxed from COD 1509564", "contact_space_group": "Pm-3m", "spin": "none, so any magnetic order is left out", "terminating_element": null, "segregated_element": null, "method": "Periodic cells of alternating semiconductor and contact, each with two interfaces and its own orientation of the contact, which takes the strain. The learned potential PET-MAD chose each cell's endings and arrangement. Our DFT code then relaxed all but the semiconductor's middle in r²SCAN (PAW, 480 eV). A barrier joins r²SCAN's Fermi level to the bulk's HSE06 band edges through the electrostatic potential in that middle, with spin–orbit coupling in the valence edge. It and the interface energy are means of the cell's two interfaces. The interface energy is against the bulk semiconductor and the strained contact, whose strain energy is the learned potential's, at the chemical potentials given, which are in the middle of any range that is left free, and against the pure element for any added atoms. That with no reservoir has each cell at the potentials that favour it least, of those that the two crystals allow. A relaxation has settled once its forces are under 0.12 eV/Å and the next step promises under 0.03 eV, or once they are under 0.35 eV/Å and two steps have gained under 0.03 eV.", "check_against_measurements": {"summary": "This method failed its comparison with measurements on such contacts. Against published hole barriers of 38 contacts on bare or terminated diamond, it was 0.62 eV off (root mean square), and 0.31 eV too high on average. The difference between two contacts or terminations was 0.66 eV off, which ties with the 0.67 eV of predicting none. Compounds and interface energies are unchecked. That comparison came before terminated faces were made to keep their order, and a rerun of most of those cases was no better. The calculated gap is 5.30 eV, against a measured 5.47 (as quoted by Baumann and Nemanich, Journal of Applied Physics 83, 2072, 1998). So these values are this method's, and aren't known to be a real contact's.", "properties": {}}, "notes": ["every interface is clean and at 0 K; the search lets the outer 3 to 4 Å of each crystal mix, which for a reactive metal can take up most or all of the contact, as that may be only 11 Å thick", "the search is short and can miss the lowest arrangement, and the barriers have no image lowering or band bending", "the k-mesh is shifted to leave out the zone's centre, so states at a band's very edge aren't sampled; a negative barrier means that the Fermi level lies in the band, and its size is rough", "VASP supplied the band edges' small steps from the k-mesh to the true extrema, and the spin–orbit shift"], "electron_barrier_eV": 4.18, "hole_barrier_eV": 1.12, "hse06_band_gap_eV": 5.3, "interface_energy_J_per_m2": 3.04, "interface_energy_with_no_reservoir_J_per_m2": 3.25, "values_are": "means over the cells", "cells_without_a_result": 0, "barrier_standard_error_eV": 0.1, "barrier_standard_error_is": "from the 0.14 eV by which such a contact's cells usually scatter", "chemical_potentials_against_the_elements_eV": {"C": 0.0, "Y": -0.34, "Ag": -0.34}, "cells": [{"contact_face": "(100)", "contact_strains_percent": [4.2, -1.7], "area_angstrom2": 53.8, "formula": "C144Ag16Y20", "electron_barrier_eV": 4.1, "hole_barrier_eV": 1.2, "interface_energy_J_per_m2": 2.93, "k_mesh": [4, 4, 1], "largest_force_eV_per_angstrom": 0.203, "relaxation_settled": true, "thickest_mixed_layer_angstrom": 0.0, "contact_atoms": 36, "contact_atoms_over_3.6_angstrom_from_the_semiconductors": 28, "structure_from_the_learned_potential": {"lattice_angstrom": [[0.0, 7.121, 0.0], [-7.553, 0.0, 0.0], [1.245, -1.797, 32.157]], "species": ["Ag", "Ag", "Ag", "Ag", "Y", "Y", "Y", "Y", "C", "C", "C", "C", "C", "C", "C", "C", "C", "C", "C", "C", "C", "C", "C", "C", "C", "C", "C", "C", "C", "C", "C", "C", "C", "C", "C", "C", "C", "C", "C", "C", "C", "C", "C", "C", "C", "C", "C", "C", "C", "C", "C", "C", "C", "C", "C", "C", "C", "C", "C", "C", "C", "C", "C", "C", "C", "C", "C", "C", "C", "C", "C", "C", "C", "C", "C", "C", "C", "C", "C", "C", "C", "C", "C", "C", "C", "C", "C", "C", "C", "C", "C", "C", "C", "C", "C", "C", "C", "C", "C", "C", "C", "C", "C", "C", "C", "C", "C", "C", "C", "C", "C", "C", "C", "C", "C", "C", "C", "C", "C", "C", "C", "C", "C", "C", "C", "C", "C", "C", "C", "C", "C", "C", "C", "C", "C", "C", "C", "C", "C", "C", "C", "C", "C", "C", "C", "C", "C", "C", "C", "C", "C", "C", "Y", "Y", "Y", "Y", "Ag", "Ag", "Ag", "Ag", "Y", "Y", "Y", "Y", "Ag", "Ag", "Ag", "Ag", "Y", "Y", "Y", "Y", "Ag", "Ag", "Ag", "Ag", "Y", "Y", "Y", "Y"], "cartesian_positions_angstrom": [[-1.891, 5.794, -10.805], [-5.682, 2.234, -10.806], [-1.891, 2.234, -10.805], [-5.682, 5.795, -10.806], [-3.789, 3.688, -8.656], [-3.788, 0.128, -8.658], [-7.562, 0.749, -8.658], [-0.011, 4.311, -8.657], [-3.783, 5.397, -6.934], [-3.788, 1.835, -6.936], [-7.567, 6.165, -6.932], [-7.561, 2.606, -6.934], [-2.516, 2.635, -6.904], [-5.056, 2.644, -6.897], [-5.053, 6.202, -6.903], [-6.294, 5.362, -6.899], [-2.517, 6.205, -6.904], [-1.274, 1.797, -6.897], [-6.293, 1.798, -6.9], [-1.282, 5.359, -6.899], [-3.784, 0.882, -5.674], [-3.783, 4.436, -5.679], [-5.046, 0.016, -5.677], [-7.564, 3.568, -5.68], [-2.517, 3.579, -5.685], [-0.007, 0.012, -5.68], [-6.298, 0.873, -5.668], [-5.047, 3.575, -5.665], [-6.301, 4.43, -5.67], [-2.526, 0.01, -5.67], [-1.275, 0.868, -5.669], [-1.268, 4.438, -5.666], [-3.773, 1.787, -4.408], [-5.04, 6.238, -4.412], [-7.565, 2.668, -4.413], [-3.785, 5.34, -4.416], [-7.554, 6.229, -4.414], [-1.26, 5.34, -4.406], [-6.306, 1.777, -4.409], [-1.27, 1.775, -4.413], [-2.524, 6.229, -4.406], [-2.519, 2.685, -4.418], [-5.042, 2.666, -4.405], [-6.295, 5.337, -4.411], [0.0, 0.0, -3.147], [-1.259, 4.451, -3.147], [0.0, 3.561, -3.147], [-1.259, 0.89, -3.147], [-5.036, 0.0, -3.147], [-6.294, 4.451, -3.147], [-5.036, 3.561, -3.147], [-6.294, 0.89, -3.147], [-2.518, 0.0, -3.147], [-3.777, 4.451, -3.147], [-2.518, 3.561, -3.147], [-3.777, 0.89, -3.147], [-6.294, 1.78, -1.888], [0.0, 6.231, -1.888], [-6.294, 5.341, -1.888], [0.0, 2.67, -1.888], [-3.777, 1.78, -1.888], [-5.036, 6.231, -1.888], [-3.777, 5.341, -1.888], [-5.036, 2.67, -1.888], [-1.259, 1.78, -1.888], [-2.518, 6.231, -1.888], [-1.259, 5.341, -1.888], [-2.518, 2.67, -1.888], [-5.036, 3.561, -0.629], [-6.294, 0.89, -0.629], [-5.036, 0.0, -0.629], [-6.294, 4.451, -0.629], [-2.518, 3.561, -0.629], [-3.777, 0.89, -0.629], [-2.518, 0.0, -0.629], [-3.777, 4.451, -0.629], [0.0, 3.561, -0.629], [-1.259, 0.89, -0.629], [0.0, 0.0, -0.629], [-1.259, 4.451, -0.629], [-3.777, 5.341, 0.629], [-5.036, 2.67, 0.629], [-3.777, 1.78, 0.629], [-5.036, 6.231, 0.629], [-1.259, 5.341, 0.629], [-2.518, 2.67, 0.629], [-1.259, 1.78, 0.629], [-2.518, 6.231, 0.629], [-6.294, 5.341, 0.629], [-7.553, 2.67, 0.629], [-6.294, 1.78, 0.629], [-7.553, 6.231, 0.629], [-2.518, 0.0, 1.888], [-3.777, 4.451, 1.888], [-2.518, 3.561, 1.888], [-3.777, 0.89, 1.888], [0.0, 0.0, 1.888], [-1.259, 4.451, 1.888], [0.0, 3.561, 1.888], [-1.259, 0.89, 1.888], [-5.036, 0.0, 1.888], [-6.294, 4.451, 1.888], [-5.036, 3.561, 1.888], [-6.294, 0.89, 1.888], [-1.259, 1.78, 3.147], [-2.518, 6.231, 3.147], [-1.259, 5.341, 3.147], [-2.518, 2.67, 3.147], [-6.294, 1.78, 3.147], [-7.553, 6.231, 3.147], [-6.294, 5.341, 3.147], [-7.553, 2.67, 3.147], [-3.777, 1.78, 3.147], [-5.036, 6.231, 3.147], [-3.777, 5.341, 3.147], [-5.036, 2.67, 3.147], [-7.553, 3.559, 4.405], [-5.041, 3.561, 4.406], [-5.046, -0.005, 4.409], [-1.262, 0.887, 4.41], [-1.263, 4.446, 4.404], [-3.781, 0.884, 4.403], [-3.784, 4.453, 4.406], [-2.528, 3.562, 4.414], [-0.002, -0.005, 4.403], [-2.523, -0.003, 4.416], [-6.297, 4.449, 4.414], [-6.302, 0.886, 4.413], [-5.036, 6.216, 5.668], [-7.554, 2.656, 5.663], [-3.784, 1.79, 5.665], [-1.256, 1.801, 5.671], [-3.784, 5.355, 5.668], [-6.3, 5.349, 5.679], [-6.293, 1.789, 5.679], [-2.515, 6.214, 5.68], [-5.031, 2.656, 5.665], [-2.525, 2.659, 5.679], [-1.253, 5.345, 5.671], [-0.008, 6.218, 5.663], [-1.247, 0.866, 6.9], [-5.026, 0.022, 6.898], [-3.787, 0.864, 6.9], [-0.009, 3.582, 6.894], [-0.008, 0.022, 6.895], [-3.784, 4.423, 6.899], [-5.025, 3.583, 6.896], [-1.245, 4.425, 6.907], [-6.292, 0.827, 6.93], [-6.293, 4.387, 6.93], [-2.512, 3.621, 6.931], [-2.516, 0.06, 6.93], [-6.301, 6.082, 8.656], [-6.3, 2.522, 8.656], [-2.526, 1.916, 8.661], [-2.526, 5.478, 8.662], [-4.417, 0.437, 10.808], [-0.647, 3.993, 10.808], [-4.416, 3.997, 10.808], [-0.646, 0.433, 10.809], [-2.53, 2.231, 12.479], [-6.306, 2.197, 12.474], [-2.53, 5.791, 12.479], [-6.306, 5.757, 12.474], [-4.422, 3.995, 14.236], [-0.641, 3.995, 14.235], [-4.423, 0.435, 14.236], [-0.641, 0.434, 14.235], [-2.536, 2.21, 16.08], [-6.312, 2.216, 16.08], [-2.536, 5.77, 16.08], [-6.312, 5.776, 16.08], [-4.424, 3.994, 17.921], [-0.653, 3.994, 17.92], [-4.424, 0.434, 17.921], [-0.653, 0.434, 17.92], [-2.539, 2.231, 19.684], [-6.316, 2.196, 19.678], [-2.539, 5.791, 19.684], [-6.316, 5.757, 19.679]]}, "structure_relaxed_in_r2scan": {"lattice_angstrom": [[0.0, 7.121, 0.0], [-7.553, 0.0, 0.0], [1.244, -1.803, 31.887]], "species": ["Ag", "Ag", "Ag", "Ag", "Y", "Y", "Y", "Y", "C", "C", "C", "C", "C", "C", "C", "C", "C", "C", "C", "C", "C", "C", "C", "C", "C", "C", "C", "C", "C", "C", "C", "C", "C", "C", "C", "C", "C", "C", "C", "C", "C", "C", "C", "C", "C", "C", "C", "C", "C", "C", "C", "C", "C", "C", "C", "C", "C", "C", "C", "C", "C", "C", "C", "C", "C", "C", "C", "C", "C", "C", "C", "C", "C", "C", "C", "C", "C", "C", "C", "C", "C", "C", "C", "C", "C", "C", "C", "C", "C", "C", "C", "C", "C", "C", "C", "C", "C", "C", "C", "C", "C", "C", "C", "C", "C", "C", "C", "C", "C", "C", "C", "C", "C", "C", "C", "C", "C", "C", "C", "C", "C", "C", "C", "C", "C", "C", "C", "C", "C", "C", "C", "C", "C", "C", "C", "C", "C", "C", "C", "C", "C", "C", "C", "C", "C", "C", "C", "C", "C", "C", "C", "C", "Y", "Y", "Y", "Y", "Ag", "Ag", "Ag", "Ag", "Y", "Y", "Y", "Y", "Ag", "Ag", "Ag", "Ag", "Y", "Y", "Y", "Y", "Ag", "Ag", "Ag", "Ag", "Y", "Y", "Y", "Y"], "cartesian_positions_angstrom": [[-1.877, 5.799, -10.778], [-5.67, 2.237, -10.776], [-1.878, 2.238, -10.778], [-5.67, 5.798, -10.777], [-3.775, 3.672, -8.657], [-3.778, 0.111, -8.658], [-7.555, 0.774, -8.658], [0.001, 4.335, -8.658], [-3.777, 5.408, -6.923], [-3.773, 1.846, -6.922], [-7.548, 6.162, -6.922], [-7.553, 2.602, -6.922], [-2.504, 2.625, -6.863], [-5.043, 2.624, -6.861], [-5.046, 6.187, -6.861], [-6.279, 5.386, -6.863], [-2.505, 6.183, -6.862], [-1.27, 1.825, -6.86], [-6.281, 1.828, -6.862], [-1.266, 5.387, -6.861], [-3.775, 0.886, -5.67], [-3.775, 4.447, -5.671], [-5.038, 0.021, -5.671], [-7.55, 3.562, -5.671], [-2.514, 3.579, -5.673], [0.003, 0.003, -5.67], [-6.289, 0.871, -5.673], [-5.038, 3.582, -5.673], [-6.29, 4.432, -5.673], [-2.515, 0.018, -5.673], [-1.262, 0.867, -5.671], [-1.261, 4.427, -5.673], [-3.776, 1.786, -4.41], [-5.034, 6.229, -4.403], [-7.554, 2.664, -4.409], [-3.776, 5.347, -4.411], [-7.555, 6.224, -4.41], [-1.259, 5.341, -4.405], [-6.295, 1.783, -4.404], [-1.259, 1.782, -4.404], [-2.518, 6.229, -4.402], [-2.518, 2.668, -4.404], [-5.035, 2.668, -4.406], [-6.294, 5.345, -4.403], [0.0, 0.0, -3.147], [-1.259, 4.451, -3.147], [0.0, 3.561, -3.147], [-1.259, 0.89, -3.147], [-5.036, 0.0, -3.147], [-6.294, 4.451, -3.147], [-5.036, 3.561, -3.147], [-6.294, 0.89, -3.147], [-2.518, 0.0, -3.147], [-3.777, 4.451, -3.147], [-2.518, 3.561, -3.147], [-3.777, 0.89, -3.147], [-6.294, 1.78, -1.888], [0.0, 6.231, -1.888], [-6.294, 5.341, -1.888], [0.0, 2.67, -1.888], [-3.777, 1.78, -1.888], [-5.036, 6.231, -1.888], [-3.777, 5.341, -1.888], [-5.036, 2.67, -1.888], [-1.259, 1.78, -1.888], [-2.518, 6.231, -1.888], [-1.259, 5.341, -1.888], [-2.518, 2.67, -1.888], [-5.036, 3.561, -0.629], [-6.294, 0.89, -0.629], [-5.036, 0.0, -0.629], [-6.294, 4.451, -0.629], [-2.518, 3.561, -0.629], [-3.777, 0.89, -0.629], [-2.518, 0.0, -0.629], [-3.777, 4.451, -0.629], [0.0, 3.561, -0.629], [-1.259, 0.89, -0.629], [0.0, 0.0, -0.629], [-1.259, 4.451, -0.629], [-3.777, 5.341, 0.629], [-5.036, 2.67, 0.629], [-3.777, 1.78, 0.629], [-5.036, 6.231, 0.629], [-1.259, 5.341, 0.629], [-2.518, 2.67, 0.629], [-1.259, 1.78, 0.629], [-2.518, 6.231, 0.629], [-6.294, 5.341, 0.629], [-7.553, 2.67, 0.629], [-6.294, 1.78, 0.629], [-7.553, 6.231, 0.629], [-2.518, 0.0, 1.888], [-3.777, 4.451, 1.888], [-2.518, 3.561, 1.888], [-3.777, 0.89, 1.888], [0.0, 0.0, 1.888], [-1.259, 4.451, 1.888], [0.0, 3.561, 1.888], [-1.259, 0.89, 1.888], [-5.036, 0.0, 1.888], [-6.294, 4.451, 1.888], [-5.036, 3.561, 1.888], [-6.294, 0.89, 1.888], [-1.259, 1.78, 3.147], [-2.518, 6.231, 3.147], [-1.259, 5.341, 3.147], [-2.518, 2.67, 3.147], [-6.294, 1.78, 3.147], [-7.553, 6.231, 3.147], [-6.294, 5.341, 3.147], [-7.553, 2.67, 3.147], [-3.777, 1.78, 3.147], [-5.036, 6.231, 3.147], [-3.777, 5.341, 3.147], [-5.036, 2.67, 3.147], [-7.551, 3.563, 4.404], [-5.036, 3.563, 4.401], [-5.038, -0.003, 4.407], [-1.26, 0.887, 4.403], [-1.26, 4.447, 4.403], [-3.779, 0.884, 4.401], [-3.778, 4.452, 4.405], [-2.521, 3.567, 4.412], [0.001, 0.003, 4.402], [-2.518, 0.005, 4.412], [-6.293, 4.446, 4.41], [-6.294, 0.884, 4.409], [-5.035, 6.208, 5.677], [-7.552, 2.648, 5.671], [-3.782, 1.8, 5.67], [-1.254, 1.801, 5.671], [-3.779, 5.364, 5.674], [-6.298, 5.343, 5.672], [-6.29, 1.781, 5.671], [-2.513, 6.224, 5.67], [-5.032, 2.653, 5.671], [-2.519, 2.664, 5.671], [-1.253, 5.357, 5.673], [-0.005, 6.211, 5.671], [-1.246, 0.842, 6.86], [-5.023, 0.046, 6.863], [-3.786, 0.844, 6.86], [-0.008, 3.605, 6.86], [-0.01, 0.044, 6.861], [-3.786, 4.404, 6.861], [-5.022, 3.606, 6.862], [-1.246, 4.402, 6.862], [-6.294, 0.822, 6.924], [-6.292, 4.383, 6.924], [-2.517, 3.626, 6.922], [-2.516, 0.064, 6.922], [-6.293, 6.121, 8.66], [-6.289, 2.56, 8.659], [-2.514, 1.891, 8.659], [-2.514, 5.451, 8.66], [-4.403, 0.436, 10.779], [-0.639, 3.993, 10.78], [-4.404, 3.996, 10.78], [-0.64, 0.433, 10.781], [-2.524, 2.214, 12.383], [-6.3, 2.214, 12.377], [-2.524, 5.775, 12.383], [-6.3, 5.774, 12.377], [-4.415, 3.995, 14.154], [-0.634, 3.995, 14.154], [-4.415, 0.434, 14.154], [-0.635, 0.434, 14.153], [-2.526, 2.22, 15.948], [-6.303, 2.21, 15.946], [-2.526, 5.781, 15.947], [-6.303, 5.77, 15.946], [-4.413, 3.996, 17.743], [-0.642, 3.996, 17.743], [-4.413, 0.435, 17.743], [-0.642, 0.435, 17.744], [-2.529, 2.217, 19.517], [-6.305, 2.216, 19.509], [-2.529, 5.778, 19.517], [-6.305, 5.776, 19.51]]}}, {"contact_face": "(100)", "contact_strains_percent": [4.2, -1.7], "area_angstrom2": 53.8, "formula": "C142Ag16Y20", "electron_barrier_eV": 4.26, "hole_barrier_eV": 1.04, "interface_energy_J_per_m2": 3.15, "k_mesh": [6, 4, 1], "largest_force_eV_per_angstrom": 0.202, "relaxation_settled": true, "thickest_mixed_layer_angstrom": 0.0, "contact_atoms": 36, "contact_atoms_over_3.6_angstrom_from_the_semiconductors": 28, "structure_from_the_learned_potential": {"lattice_angstrom": [[5.035, 0.0, 0.0], [0.0, 10.682, 0.0], [-0.032, -5.158, 32.149]], "species": ["Ag", "Ag", "Ag", "Ag", "Y", "Y", "Y", "Y", "C", "C", "C", "C", "C", "C", "C", "C", "C", "C", "C", "C", "C", "C", "C", "C", "C", "C", "C", "C", "C", "C", "C", "C", "C", "C", "C", "C", "C", "C", "C", "C", "C", "C", "C", "C", "C", "C", "C", "C", "C", "C", "C", "C", "C", "C", "C", "C", "C", "C", "C", "C", "C", "C", "C", "C", "C", "C", "C", "C", "C", "C", "C", "C", "C", "C", "C", "C", "C", "C", "C", "C", "C", "C", "C", "C", "C", "C", "C", "C", "C", "C", "C", "C", "C", "C", "C", "C", "C", "C", "C", "C", "C", "C", "C", "C", "C", "C", "C", "C", "C", "C", "C", "C", "C", "C", "C", "C", "C", "C", "C", "C", "C", "C", "C", "C", "C", "C", "C", "C", "C", "C", "C", "C", "C", "C", "C", "C", "C", "C", "C", "C", "C", "C", "C", "C", "C", "C", "C", "C", "C", "C", "Y", "Y", "Y", "Y", "Ag", "Ag", "Ag", "Ag", "Y", "Y", "Y", "Y", "Ag", "Ag", "Ag", "Ag", "Y", "Y", "Y", "Y", "Ag", "Ag", "Ag", "Ag", "Y", "Y", "Y", "Y"], "cartesian_positions_angstrom": [[2.524, 6.146, -10.733], [5.041, 8.846, -10.805], [5.043, 3.387, -10.765], [2.526, 0.793, -10.758], [2.52, 8.704, -8.922], [2.521, 3.593, -8.783], [5.039, 0.741, -8.671], [5.037, 6.602, -7.967], [3.301, 5.137, -7.055], [1.737, 5.137, -7.054], [2.518, 6.41, -6.993], [1.237, 8.911, -6.917], [-0.001, 9.75, -6.914], [3.795, 8.913, -6.912], [3.787, 1.841, -6.901], [1.261, 1.838, -6.901], [2.515, 9.738, -6.887], [0.007, 2.606, -6.818], [2.524, 2.599, -6.766], [0.004, 3.64, -5.74], [3.733, 4.457, -5.701], [2.519, 0.006, -5.697], [1.31, 4.457, -5.698], [2.515, 7.154, -5.675], [-0.0, 10.682, -5.674], [3.781, 0.859, -5.668], [1.254, 0.861, -5.666], [1.24, 7.994, -5.65], [3.79, 7.989, -5.652], [-0.002, 7.14, -5.637], [2.521, 3.513, -5.585], [5.039, 6.231, -4.436], [3.769, 5.351, -4.428], [1.268, 5.344, -4.424], [2.517, 6.24, -4.419], [-0.002, 2.686, -4.417], [1.253, 1.776, -4.406], [3.78, 1.771, -4.407], [2.513, 9.797, -4.402], [3.771, 8.911, -4.405], [1.257, 8.912, -4.398], [5.031, 9.792, -4.398], [2.516, 2.654, -4.371], [0.0, 7.121, -3.147], [3.777, 4.451, -3.147], [0.0, 0.0, -3.147], [3.777, 8.011, -3.147], [0.0, 3.561, -3.147], [3.777, 0.89, -3.147], [2.518, 7.121, -3.147], [1.259, 4.451, -3.147], [2.518, 0.0, -3.147], [1.259, 8.011, -3.147], [2.518, 3.561, -3.147], [1.259, 0.89, -3.147], [1.259, 8.902, -1.888], [0.0, 6.231, -1.888], [1.259, 1.78, -1.888], [0.0, 9.792, -1.888], [1.259, 5.341, -1.888], [0.0, 2.67, -1.888], [3.777, 8.902, -1.888], [2.518, 6.231, -1.888], [3.777, 1.78, -1.888], [2.518, 9.792, -1.888], [3.777, 5.341, -1.888], [2.518, 2.67, -1.888], [2.518, 0.0, -0.629], [1.259, 8.011, -0.629], [2.518, 3.561, -0.629], [1.259, 0.89, -0.629], [2.518, 7.121, -0.629], [1.259, 4.451, -0.629], [0.0, 0.0, -0.629], [3.777, 8.011, -0.629], [0.0, 3.561, -0.629], [3.777, 0.89, -0.629], [0.0, 7.121, -0.629], [3.777, 4.451, -0.629], [3.777, 1.78, 0.629], [2.518, 9.792, 0.629], [3.777, 5.341, 0.629], [2.518, 2.67, 0.629], [3.777, 8.902, 0.629], [2.518, 6.231, 0.629], [1.259, 1.78, 0.629], [0.0, 9.792, 0.629], [1.259, 5.341, 0.629], [0.0, 2.67, 0.629], [1.259, 8.902, 0.629], [0.0, 6.231, 0.629], [0.0, 3.561, 1.888], [3.777, 0.89, 1.888], [0.0, 7.121, 1.888], [3.777, 4.451, 1.888], [0.0, 0.0, 1.888], [3.777, 8.011, 1.888], [2.518, 3.561, 1.888], [1.259, 0.89, 1.888], [2.518, 7.121, 1.888], [1.259, 4.451, 1.888], [2.518, 0.0, 1.888], [1.259, 8.011, 1.888], [1.259, 5.341, 3.147], [0.0, 2.67, 3.147], [1.259, 8.902, 3.147], [0.0, 6.231, 3.147], [1.259, 1.78, 3.147], [0.0, 9.792, 3.147], [3.777, 5.341, 3.147], [2.518, 2.67, 3.147], [3.777, 8.902, 3.147], [2.518, 6.231, 3.147], [3.777, 1.78, 3.147], [2.518, 9.792, 3.147], [-0.006, 7.137, 4.369], [1.252, 0.883, 4.396], [2.511, -0.003, 4.398], [3.774, 0.876, 4.402], [3.769, 8.022, 4.407], [-0.003, -0.008, 4.406], [1.258, 8.017, 4.404], [-0.003, 3.555, 4.417], [2.515, 7.112, 4.415], [3.782, 4.451, 4.427], [1.248, 4.442, 4.426], [2.515, 3.564, 4.435], [-0.006, 6.283, 5.586], [2.506, 2.652, 5.636], [1.263, 1.799, 5.651], [3.75, 1.799, 5.65], [3.771, 8.933, 5.67], [2.516, 9.789, 5.671], [1.259, 8.934, 5.661], [5.026, 2.641, 5.674], [-0.004, 9.792, 5.703], [3.818, 5.34, 5.697], [1.212, 5.347, 5.692], [2.518, 6.162, 5.739], [-0.013, 7.197, 6.768], [2.509, 7.182, 6.836], [5.028, 0.064, 6.889], [3.761, 7.958, 6.896], [2.507, 0.047, 6.901], [1.253, 7.959, 6.894], [1.272, 0.887, 6.92], [3.744, 0.883, 6.917], [-0.015, 3.397, 6.985], [4.235, 4.664, 7.052], [0.771, 4.667, 7.048], [2.502, 3.2, 7.964], [2.498, 9.056, 8.667], [5.011, 6.203, 8.781], [-0.014, 1.102, 8.924], [5.015, 9.005, 10.764], [2.494, 6.398, 10.773], [2.498, 0.934, 10.808], [5.012, 3.658, 10.734], [2.499, 8.984, 12.47], [5.016, 6.307, 12.51], [2.498, 3.656, 12.32], [5.016, 0.981, 12.57], [5.014, 8.984, 14.256], [2.497, 6.298, 14.254], [5.012, 3.665, 14.204], [2.497, 1.0, 14.265], [2.496, 8.987, 16.057], [5.013, 6.314, 16.097], [2.495, 3.645, 15.993], [5.013, 0.975, 16.161], [5.012, 9.007, 17.899], [2.493, 6.33, 17.899], [5.01, 3.631, 17.884], [2.494, 0.966, 17.949], [2.494, 9.002, 19.645], [5.012, 6.32, 19.68], [2.494, 3.641, 19.583], [5.011, 0.962, 19.827]]}, "structure_relaxed_in_r2scan": {"lattice_angstrom": [[5.035, 0.0, 0.0], [0.0, 10.682, 0.0], [-0.008, -5.003, 31.992]], "species": ["Ag", "Ag", "Ag", "Ag", "Y", "Y", "Y", "Y", "C", "C", "C", "C", "C", "C", "C", "C", "C", "C", "C", "C", "C", "C", "C", "C", "C", "C", "C", "C", "C", "C", "C", "C", "C", "C", "C", "C", "C", "C", "C", "C", "C", "C", "C", "C", "C", "C", "C", "C", "C", "C", "C", "C", "C", "C", "C", "C", "C", "C", "C", "C", "C", "C", "C", "C", "C", "C", "C", "C", "C", "C", "C", "C", "C", "C", "C", "C", "C", "C", "C", "C", "C", "C", "C", "C", "C", "C", "C", "C", "C", "C", "C", "C", "C", "C", "C", "C", "C", "C", "C", "C", "C", "C", "C", "C", "C", "C", "C", "C", "C", "C", "C", "C", "C", "C", "C", "C", "C", "C", "C", "C", "C", "C", "C", "C", "C", "C", "C", "C", "C", "C", "C", "C", "C", "C", "C", "C", "C", "C", "C", "C", "C", "C", "C", "C", "C", "C", "C", "C", "C", "C", "Y", "Y", "Y", "Y", "Ag", "Ag", "Ag", "Ag", "Y", "Y", "Y", "Y", "Ag", "Ag", "Ag", "Ag", "Y", "Y", "Y", "Y", "Ag", "Ag", "Ag", "Ag", "Y", "Y", "Y", "Y"], "cartesian_positions_angstrom": [[2.515, 6.022, -10.741], [5.033, 8.755, -10.782], [5.032, 3.228, -10.748], [2.515, 0.599, -10.689], [2.516, 8.522, -8.968], [2.515, 3.575, -8.797], [5.033, 0.608, -8.626], [5.033, 6.478, -7.935], [3.294, 5.118, -7.029], [1.737, 5.117, -7.028], [2.516, 6.407, -6.996], [1.246, 8.93, -6.878], [-0.001, 9.722, -6.839], [3.785, 8.932, -6.877], [3.785, 1.854, -6.883], [1.249, 1.853, -6.883], [2.515, 9.702, -6.855], [-0.001, 2.59, -6.775], [2.516, 2.6, -6.748], [-0.005, 3.652, -5.738], [3.725, 4.458, -5.681], [2.517, 0.007, -5.702], [1.305, 4.453, -5.683], [2.516, 7.138, -5.667], [-0.004, 10.675, -5.662], [3.778, 0.853, -5.678], [1.253, 0.85, -5.679], [1.242, 7.973, -5.653], [3.79, 7.973, -5.652], [-0.002, 7.132, -5.61], [2.516, 3.521, -5.586], [5.038, 6.216, -4.419], [3.771, 5.348, -4.423], [1.265, 5.343, -4.425], [2.516, 6.229, -4.41], [0.001, 2.675, -4.413], [1.255, 1.773, -4.412], [3.778, 1.777, -4.411], [2.514, 9.786, -4.406], [3.774, 8.912, -4.4], [1.257, 8.911, -4.4], [5.034, 9.784, -4.392], [2.515, 2.647, -4.369], [0.0, 7.121, -3.147], [3.777, 4.451, -3.147], [0.0, 0.0, -3.147], [3.777, 8.011, -3.147], [0.0, 3.561, -3.147], [3.777, 0.89, -3.147], [2.518, 7.121, -3.147], [1.259, 4.451, -3.147], [2.518, 0.0, -3.147], [1.259, 8.011, -3.147], [2.518, 3.561, -3.147], [1.259, 0.89, -3.147], [1.259, 8.902, -1.888], [0.0, 6.231, -1.888], [1.259, 1.78, -1.888], [0.0, 9.792, -1.888], [1.259, 5.341, -1.888], [0.0, 2.67, -1.888], [3.777, 8.902, -1.888], [2.518, 6.231, -1.888], [3.777, 1.78, -1.888], [2.518, 9.792, -1.888], [3.777, 5.341, -1.888], [2.518, 2.67, -1.888], [2.518, 0.0, -0.629], [1.259, 8.011, -0.629], [2.518, 3.561, -0.629], [1.259, 0.89, -0.629], [2.518, 7.121, -0.629], [1.259, 4.451, -0.629], [0.0, 0.0, -0.629], [3.777, 8.011, -0.629], [0.0, 3.561, -0.629], [3.777, 0.89, -0.629], [0.0, 7.121, -0.629], [3.777, 4.451, -0.629], [3.777, 1.78, 0.629], [2.518, 9.792, 0.629], [3.777, 5.341, 0.629], [2.518, 2.67, 0.629], [3.777, 8.902, 0.629], [2.518, 6.231, 0.629], [1.259, 1.78, 0.629], [0.0, 9.792, 0.629], [1.259, 5.341, 0.629], [0.0, 2.67, 0.629], [1.259, 8.902, 0.629], [0.0, 6.231, 0.629], [0.0, 3.561, 1.888], [3.777, 0.89, 1.888], [0.0, 7.121, 1.888], [3.777, 4.451, 1.888], [0.0, 0.0, 1.888], [3.777, 8.011, 1.888], [2.518, 3.561, 1.888], [1.259, 0.89, 1.888], [2.518, 7.121, 1.888], [1.259, 4.451, 1.888], [2.518, 0.0, 1.888], [1.259, 8.011, 1.888], [1.259, 5.341, 3.147], [0.0, 2.67, 3.147], [1.259, 8.902, 3.147], [0.0, 6.231, 3.147], [1.259, 1.78, 3.147], [0.0, 9.792, 3.147], [3.777, 5.341, 3.147], [2.518, 2.67, 3.147], [3.777, 8.902, 3.147], [2.518, 6.231, 3.147], [3.777, 1.78, 3.147], [2.518, 9.792, 3.147], [0.002, 7.142, 4.37], [1.26, 0.879, 4.399], [2.518, 0.006, 4.393], [3.778, 0.878, 4.4], [3.776, 8.014, 4.41], [0.001, 0.004, 4.407], [1.263, 8.014, 4.409], [-0.0, 3.56, 4.412], [2.52, 7.115, 4.415], [3.783, 4.444, 4.423], [1.252, 4.444, 4.422], [2.518, 3.574, 4.421], [0.002, 6.266, 5.586], [2.519, 2.656, 5.611], [1.275, 1.814, 5.655], [3.763, 1.815, 5.654], [3.775, 8.936, 5.679], [2.519, 9.793, 5.662], [1.262, 8.935, 5.679], [5.037, 2.649, 5.668], [0.001, 9.782, 5.703], [3.827, 5.332, 5.682], [1.21, 5.33, 5.682], [2.518, 6.133, 5.736], [-0.0, 7.186, 6.746], [2.518, 7.193, 6.775], [5.036, 0.087, 6.856], [3.767, 7.932, 6.882], [2.518, 0.064, 6.84], [1.268, 7.931, 6.881], [1.27, 0.857, 6.88], [3.766, 0.858, 6.879], [0.0, 3.381, 6.996], [4.257, 4.669, 7.029], [0.779, 4.67, 7.029], [2.518, 3.306, 7.936], [2.516, 9.174, 8.625], [5.033, 6.212, 8.796], [-0.001, 1.259, 8.974], [5.029, 9.173, 10.685], [2.514, 6.462, 10.749], [2.514, 0.952, 10.791], [5.023, 3.76, 10.741], [2.51, 9.034, 12.345], [5.028, 6.417, 12.434], [2.507, 3.717, 12.182], [5.028, 1.061, 12.525], [5.026, 9.093, 14.197], [2.51, 6.287, 14.182], [5.025, 3.789, 14.123], [2.51, 0.975, 14.208], [2.508, 9.017, 15.961], [5.026, 6.364, 16.032], [2.507, 3.661, 15.88], [5.026, 1.036, 16.119], [5.025, 9.076, 17.816], [2.508, 6.321, 17.799], [5.024, 3.705, 17.795], [2.508, 0.942, 17.874], [2.507, 8.994, 19.565], [5.024, 6.353, 19.642], [2.507, 3.666, 19.474], [5.025, 0.99, 19.819]]}}], "notes_on_the_results": {"notes": ["the search could add or remove atoms at the chemical potentials given, as if from a reservoir, and the interface energy includes what that gained; had the two crystals been their only source, with pure elements left over, the same cells would give 3.25 J/m², or less if those elements reacted in turn"]}, "run_times": ["structure search with the learned potential PET-MAD, 4 runs (120 to 180 atoms): 700 to 1,128 s each on 16 vCPUs (AMD EPYC, Intel Xeon).", "r²SCAN relaxation in our DFT code, 2 runs (178 to 180 atoms): 307 to 781 s each on 16 vCPUs (Intel Xeon).", "r²SCAN single point in our DFT code (180 atoms): 307 s on 16 vCPUs (Intel Xeon).", "r²SCAN single point in our DFT code (178 atoms): 160 s on 16 vCPUs (Intel Xeon)."]}